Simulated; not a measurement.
{"series": "Core levels after a step on bare Cu(111): WCl₅ loses one Cl after another, the first as it arrives from the gas", "what_changes": "the number of ligands already lost", "about": "These values are gathered from the members' own records, and the series may have further members that aren't given here. A pair of members is compared in the methods that have both. The methods disagree on it if two put it in opposite orders, each by more than any stated margin, and it's otherwise too close to tell if one is within that margin. Signs are counted likewise. A percentage is null where the mean size is within the margin. Agreement between methods doesn't show that they're right.", "quantities": [{"quantity": "W 4f7/2 binding energy from the Fermi level, in eV", "methods_and_checks": ["Plane-wave PAW DFT in VASP 6.6.1, as the difference of total energies with and without a core hole, corrected on a surface for the hole's periodic images. Each functional takes the same structure, which r²SCAN+rVV10 in our DFT code relaxed, mostly from a learned potential's proposal. Each element's binding energies are tied to one measured line, so the functionals' agreement on their size shows little, and it's their changes between members that test them. The runs have a frozen core, and on our test molecules r²SCAN's 2p shifts of Al, Si, P and S were on average 6 to 7% larger than all-electron PySCF's, by up to 0.6 eV, and some metals' were off by as large a share or more. A small shift whose initial- and final-state parts nearly cancel can be off by a larger one. A member with unlike atoms of an element gives the sort that its note names. Unless the quantity names an element, that atom can be of another element from one member to the next, as the one that binds comes first. Outside metals each face has its own zero, its vacuum level, so a change of binding energy between faces includes that of their potentials, and spectra wouldn't show it as it stands. Members can differ in their site and coverage, and their own records have the known errors."], "members": [{"member": "0", "note": "4f7/2 of W in Cl4W, bonded to 4 Cl, and to 4 Cu of the surface; its own record has a doubt; its sort is unchecked against measurements", "r²SCAN": 31.73, "RPBE": 31.77, "PBEsol": 31.8}, {"member": "1", "note": "4f7/2 of W in Cl3W, bonded to 3 Cl, and to 4 Cu of the surface; its own record has a doubt; its sort is unchecked against measurements", "r²SCAN": 32.08, "RPBE": 32.07, "PBEsol": 32.12}], "agreement": {"margin": 0.1, "all methods": {"on_each_member's_sign": {"agree": 2, "disagree": 0}, "on_each_pair's_order": {"agree": 1, "disagree": 0}}, "RPBE against r²SCAN": {"on_each_member's_sign": {"agree": 2, "disagree": 0}, "on_each_pair's_order": {"agree": 1, "disagree": 0}, "mean_difference": 0.015, "mean_absolute_difference_as_percent_of_the_mean_size": 0.1, "mean_absolute_difference_in_changes_between_members_as_percent_of_their_mean_size": 14.3}, "PBEsol against r²SCAN": {"on_each_member's_sign": {"agree": 2, "disagree": 0}, "on_each_pair's_order": {"agree": 1, "disagree": 0}, "mean_difference": 0.055, "mean_absolute_difference_as_percent_of_the_mean_size": 0.2, "mean_absolute_difference_in_changes_between_members_as_percent_of_their_mean_size": 8.6}}}, {"quantity": "Cl 2p3/2 binding energy from the Fermi level, in eV", "methods_and_checks": ["Plane-wave PAW DFT in VASP 6.6.1, as the difference of total energies with and without a core hole, corrected on a surface for the hole's periodic images. Each functional takes the same structure, which r²SCAN+rVV10 in our DFT code relaxed, mostly from a learned potential's proposal. Each element's binding energies are tied to one measured line, so the functionals' agreement on their size shows little, and it's their changes between members that test them. The runs have a frozen core, and on our test molecules r²SCAN's 2p shifts of Al, Si, P and S were on average 6 to 7% larger than all-electron PySCF's, by up to 0.6 eV, and some metals' were off by as large a share or more. A small shift whose initial- and final-state parts nearly cancel can be off by a larger one. A member with unlike atoms of an element gives the sort that its note names. Unless the quantity names an element, that atom can be of another element from one member to the next, as the one that binds comes first. Outside metals each face has its own zero, its vacuum level, so a change of binding energy between faces includes that of their potentials, and spectra wouldn't show it as it stands. Members can differ in their site and coverage, and their own records have the known errors."], "members": [{"member": "0", "note": "2p3/2 of Cl, bonded to 3 Cu of the surface; its sort is unchecked against measurements", "r²SCAN": 198.27, "RPBE": 198.34, "PBEsol": 198.37}, {"member": "1", "note": "2p3/2 of Cl, bonded to 3 Cu of the surface; its sort is unchecked against measurements", "r²SCAN": 198.26, "RPBE": 198.34, "PBEsol": 198.38}], "agreement": {"margin": 0.1, "all methods": {"on_each_member's_sign": {"agree": 2, "disagree": 0}, "on_each_pair's_order": {"agree": 0, "disagree": 0, "too_close_to_tell": 1}}, "RPBE against r²SCAN": {"on_each_member's_sign": {"agree": 2, "disagree": 0}, "on_each_pair's_order": {"agree": 0, "disagree": 0, "too_close_to_tell": 1}, "mean_difference": 0.075, "mean_absolute_difference_as_percent_of_the_mean_size": 0.0, "mean_absolute_difference_in_changes_between_members_as_percent_of_their_mean_size": null}, "PBEsol against r²SCAN": {"on_each_member's_sign": {"agree": 2, "disagree": 0}, "on_each_pair's_order": {"agree": 0, "disagree": 0, "too_close_to_tell": 1}, "mean_difference": 0.11, "mean_absolute_difference_as_percent_of_the_mean_size": 0.1, "mean_absolute_difference_in_changes_between_members_as_percent_of_their_mean_size": null}}}, {"quantity": "shift from the substrate's own line, of a surface atom that the species has changed, in eV", "methods_and_checks": ["Plane-wave PAW DFT in VASP 6.6.1, as the difference of total energies with and without a core hole, corrected on a surface for the hole's periodic images. Each functional takes the same structure, which r²SCAN+rVV10 in our DFT code relaxed, mostly from a learned potential's proposal. Each element's binding energies are tied to one measured line, so the functionals' agreement on their size shows little, and it's their changes between members that test them. The runs have a frozen core, and on our test molecules r²SCAN's 2p shifts of Al, Si, P and S were on average 6 to 7% larger than all-electron PySCF's, by up to 0.6 eV, and some metals' were off by as large a share or more. A small shift whose initial- and final-state parts nearly cancel can be off by a larger one. A member with unlike atoms of an element gives the sort that its note names. Unless the quantity names an element, that atom can be of another element from one member to the next, as the one that binds comes first. Outside metals each face has its own zero, its vacuum level, so a change of binding energy between faces includes that of their potentials, and spectra wouldn't show it as it stands. Members can differ in their site and coverage, and their own records have the known errors."], "members": [{"member": "0", "note": "2p3/2 of surface Cu bonded to 9 Cu, and to W of the species; its sort is unchecked against measurements", "r²SCAN": 0.39, "RPBE": 0.38, "PBEsol": 0.36}, {"member": "1", "note": "2p3/2 of surface Cu bonded to 9 Cu, and to Cl of the species; its sort is unchecked against measurements", "r²SCAN": -0.23, "RPBE": -0.23, "PBEsol": -0.23}], "agreement": {"margin": 0.1, "all methods": {"on_each_member's_sign": {"agree": 2, "disagree": 0}, "on_each_pair's_order": {"agree": 1, "disagree": 0}}, "RPBE against r²SCAN": {"on_each_member's_sign": {"agree": 2, "disagree": 0}, "on_each_pair's_order": {"agree": 1, "disagree": 0}, "mean_difference": -0.005, "mean_absolute_difference_as_percent_of_the_mean_size": 1.6, "mean_absolute_difference_in_changes_between_members_as_percent_of_their_mean_size": 1.6}, "PBEsol against r²SCAN": {"on_each_member's_sign": {"agree": 2, "disagree": 0}, "on_each_pair's_order": {"agree": 1, "disagree": 0}, "mean_difference": -0.015, "mean_absolute_difference_as_percent_of_the_mean_size": 4.8, "mean_absolute_difference_in_changes_between_members_as_percent_of_their_mean_size": 4.8}}}]}